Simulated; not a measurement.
{"formula": "SrMgZn2Al2", "space_group": "P-3m1", "property": "plasma frequency and Fermi velocity", "method": {"name": "r²SCAN", "program": "The DFT code and BoltzTraP2 26.3.1", "known_error": "In our tests on 28 metals, its plasma frequencies missed the measured ones by 13% in the median and were mostly too high, most of all in the magnets Fe and FeSn, at 1.7 and 2.6 times the measured."}, "notes": ["BoltzTraP2 interpolated the bands from 202 irreducible k-points. The sums over the Fermi surface are at 300 K, without spin–orbit coupling. The plasma frequency is Drude's, unscreened. All electrons are taken to have one mean free path λ, which isn't calculated. Correlations that make electrons heavier are left out."], "values": {"plasma_frequency_eV": 4.9, "rms_fermi_velocity_1e5_m_per_s": 7.37, "resistivity_times_mean_free_path_1e-16_ohm_m2": 15.8, "lowest_plasma_frequency_eV": 4.39, "highest_plasma_frequency_eV": 5.14, "resistivity_times_mean_free_path_along_best_axis_1e-16_ohm_m2": 14.5, "resistivity_times_mean_free_path_along_worst_axis_1e-16_ohm_m2": 19.3}, "structure": {"cell": {"a": 4.438, "c": 7.491}, "sites": [["Sr", "1a", 0, 0, 0], ["Mg", "1b", 0, 0, 0.5], ["Zn", "2d", "1/3", "2/3", 0.3029], ["Al", "2d", "1/3", "2/3", 0.697]], "relaxed_in": "r²SCAN", "starting_structure": "a calculated one from the Alexandria database"}, "ground_state": {"method": "r²SCAN", "program": "dft", "energy_above_hull_meV_per_atom": 62, "magnetic_order": "none"}, "notes_on_the_results": {"notes": ["The plasma frequency is 5.14 eV in the ab plane and 4.39 along c, with a root mean square of 4.90. On their own k-mesh, these sums have 0.36 states per eV and atom at the Fermi level.", "The resistivity times λ is 14.5 × 10⁻¹⁶ Ω m² in the ab plane and 19.3 along c, with a harmonic mean of 15.8."]}, "run_times": {"this_property": ["r²SCAN single point with band energies, 2 runs (6 atoms, 450 k-points): 7 s (bands at 82 k-points) and 19 s (bands at 202 k-points) on 4 vCPUs (AMD EPYC).", "r²SCAN single point with band energies (6 atoms, 450 k-points, bands at 320 k-points): 7 s on 16 vCPUs (AMD EPYC).", "BoltzTraP2, band interpolation and Boltzmann transport, 2 runs (6 atoms, 6 bands): 13 s (82 irreducible k-points) and 15 s (202 irreducible k-points) on 4 vCPUs (Intel Xeon).", "Together these used 5.5 vCPU-minutes."]}}